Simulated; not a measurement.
{"film": "amorphous Si₄O₅N₂", "gas": "HF", "bond": "Si–N", "reaction": "Si–N + HF → Si–F + H–N", "method": "Plane-wave PAW DFT in VASP 6.6.1, at Γ, in fixed periodic cells with one molecule and no spin. The learned potential PET-MAD, with D3(BJ), proposed paths from each bond's roomiest sides, chose the bonds that DFT repeats, and chose the optimiser's steps. r²SCAN+rVV10 converged every minimum and saddle on its own forces at 400 eV, and relaxed down both sides of each saddle. Vibrations, and the energies that an outcome or a doubt quotes, are also at those settings. The other energies are single points at those structures, at 600 eV and with harder PAW datasets for most non-metals, in r²SCAN+rVV10, r²SCAN, rev-vdW-DF2 and PBE0-D3(BJ), of which the last three may prefer other structures. The top and the products were also tried as a triplet and with opposed spins, in r²SCAN+rVV10.", "cells": "The film is modelled by 6 periodic cells, with no surface, which were chosen from 32 for a low energy, a wide gap and few dangling bonds. First learned NEP potentials quenched them from the melt at a median of about 4 K/ps and a chosen density, with springs against gas molecules, and the learned PET-MAD-S 1.6 annealed those. r²SCAN, in an earlier build of our DFT code, then aged each by keeping whichever of over 100 local disturbances lowered it, and r²SCAN+rVV10 relaxed it to zero stress. This record uses 3 of them, with their atoms relaxed again in VASP.", "atoms_in_a_cell": {"N": 20, "O": 50, "Si": 40}, "check_against_measurements": "These reactions missed our check against the literature, which is thin, and covers only H₂O and H₂ at Si–O, Ge–O, Si–Si and Si–N. With zero-point energies, r²SCAN+rVV10's lowest energies of reaction were 0.5 to 1.6 eV under four measured enthalpies, in silica, a sodium silicate and amorphous silicon, with one sign right. That mean error of 1.1 eV, or 530% of their size, misses both our first mark of 35% and the looser 0.3 eV that replaced it. Looking afterwards, we found each measured value between our lowest and typical ones, so these quickly made cells' most strained bonds are probably weaker than those that such measurements see. Only two of three measured orders were right, as H₂ came out harder to free from silicon than from its nitride. Two barriers met their mark of 25% on average, which says little: H₂'s release from silicon was 36% too high, and SiO₂'s typical barrier for H₂O matched a value that a model only extrapolates from the growth of cracks.", "known_errors": "In 14 such reactions of small molecules, all four functionals put the top too low against CCSD(T), by 0.16 to 0.23 eV on average (12 to 18%). So their agreement doesn't bound the error, and a rate may be 10³ to 10⁴ times too high at 25 °C, though tunnelling would raise the true one. Their energies of reaction were 0.03 to 0.05 eV off (4 to 8%). At 26 bonds in films, none of them a sulphide or selenide, our second DFT code agreed in r²SCAN+rVV10 to about 0.01 eV (1 to 2%). So did a 2×2×2 mesh, but for In₂O₃ and silicon's Si–Si, where it was 0.05 to 0.08 eV higher (3 to 13%). The search can miss the molecule's lowest pose near a bond, which leaves a barrier too low. The rest is by the learned potential. In a cell twice as wide, tops moved by 0.05 eV on average (3%) and products by 0.08 eV (13%), mostly down. The choice of random bonds leaves a typical value unsure by about 0.2 eV (11% of a top, and 27% of an energy of reaction), and a lowest value depends on these cells' few most strained bonds. In eight cases of silicon's compounds with no metal, a search with twice the effort moved no lowest or median top or energy of reaction by over 0.07 eV (7% of their mean size).", "definitions": "The molecule H–Y splits across one of the film's bonds M–X, to give M–Y and X–H. Here M is Si, X is N, and Y is the molecule's F. Energies over the free gas include the strain of making room in a cell of fixed volume, which a surface would spare, and which can outweigh the bonds' own energies in a dense film or for a large molecule. The molecule reacts alone, inside the film. A second molecule, a surface, a charge or a radical can lower the barrier greatly. Other reactions, as where H goes to an atom that isn't bonded to M, weren't searched, and may be easier or end lower. These products too may lie lower once they have moved further apart. The top is the path's highest saddle, and the barrier counts from the lowest minimum found before it, which is usually the intact molecule near the bond or bound to M. Its way through the film to that minimum isn't included, and may be the slower step. The potential also proposed other forms of the molecule and of the products near the path's two ends, and the ways between those and the path weren't followed. The energy of reaction is that of the products' lowest form found. Where the film relaxed lower once the gas was taken away, energies count from that. Rates are for one bond, by harmonic transition-state theory, with no tunnelling or back reaction. Only the molecule, M, X and X's own H vibrate, none more softly than 60 cm⁻¹. A prefactor goes with the barrier as given, and so holds the zero-point term. The rate at 1 bar is the rate once there times the chance that a molecule is there, in equilibrium with an ideal gas, and free energies have each gas at 1 bar. The film needn't last at these temperatures.", "search": "The cells have 179 such bonds. The potential searched 24 at random, and 24 more whose tops or products were their cell's lowest in a quicker look at the rest. At the random ones it found a saddle at 18, products that didn't last at 3, the molecule splitting at another bond first at 1, other bonds reacting too or instead at 1 and the molecule falling apart once it was put there at 1. Those counts aren't DFT's.", "summary_eV": {"the lowest top over the free gas": {"r²SCAN+rVV10": -0.33, "r²SCAN": -0.18, "rev-vdW-DF2": -0.24, "PBE0-D3(BJ)": -0.18, "note": "M and X stay bonded."}, "the barrier at the bond with the lowest top": {"r²SCAN+rVV10": 0.25, "r²SCAN": 0.24, "rev-vdW-DF2": 0.24, "PBE0-D3(BJ)": 0.31, "note": "M and X stay bonded."}, "the lowest energy of reaction": {"r²SCAN+rVV10": -2.89, "r²SCAN": -2.79, "rev-vdW-DF2": -2.33, "PBE0-D3(BJ)": -2.84}, "a typical top over the free gas": {"r²SCAN+rVV10": 0.87, "r²SCAN": 1.04, "rev-vdW-DF2": 0.95, "PBE0-D3(BJ)": 1.02, "note": "It's over 3 bonds. M and X stay bonded at 3 of them. A doubt at one of them: The path's own end is only 0.05 eV under its top, so the way on to the products' lowest form may pass higher."}, "a typical barrier": {"r²SCAN+rVV10": 1.39, "r²SCAN": 1.39, "rev-vdW-DF2": 1.36, "PBE0-D3(BJ)": 1.42, "note": "It's over 3 bonds. M and X stay bonded at 3 of them. A doubt at one of them: The path's own end is only 0.05 eV under its top, so the way on to the products' lowest form may pass higher."}, "a typical energy of reaction": {"r²SCAN+rVV10": 0.09, "r²SCAN": 0.25, "rev-vdW-DF2": 0.22, "PBE0-D3(BJ)": 0.21, "note": "It's over 3 bonds. M and X stay bonded at 3 of them."}}, "methods_agree_on": {"the sign of the lowest energy of reaction": true, "the sign of a typical energy of reaction": true, "the order of the bonds' tops": true, "the order of their energies of reaction": true}, "bonds": [{"cell": 1, "atoms_M_and_X": [77, 7], "chosen_for": "being typical", "outcome": "The path has one saddle. The barrier counts from another minimum of the molecule's, which lies 0.09 eV under the path's start. M and X stay bonded in the products.", "over_the_free_gas_and_the_bare_film_eV": {"before the top": {"r²SCAN+rVV10": -0.47, "r²SCAN": -0.31, "rev-vdW-DF2": -0.35, "PBE0-D3(BJ)": -0.35}, "top": {"r²SCAN+rVV10": 0.86, "r²SCAN": 1.02, "rev-vdW-DF2": 0.94, "PBE0-D3(BJ)": 1.02}, "products": {"r²SCAN+rVV10": 0.28, "r²SCAN": 0.43, "rev-vdW-DF2": 0.43, "PBE0-D3(BJ)": 0.4}}, "barrier_eV": {"r²SCAN+rVV10": 1.33, "r²SCAN": 1.33, "rev-vdW-DF2": 1.29, "PBE0-D3(BJ)": 1.37}, "r²SCAN+rVV10": {"zero-point_energies_to_add_eV": {"before the top": 0.08, "top": -0.01, "products": 0.13}, "top's_imaginary_wavenumber_with_the_rest_of_the_film_held_per_cm": 783, "bare_film": {"M's_neighbours_Å": "O 1.62, O 1.65, N 1.73, N 1.77", "X's_neighbours_Å": "Si 1.73, Si 1.75, Si 1.78", "angles_at_X_from_M_degrees": [107, 129], "distances_Å": {"M–X": 1.73}, "Bader_charges": {"M": 3.18, "X": -2.31}, "gap_at_Γ_eV": {"r²SCAN+rVV10": 4.91, "PBE0-D3(BJ)": 6.73}}, "before the top": {"distances_Å": {"M–X": 1.73, "M–Y": 2.9, "Y–H": 0.95, "X–H": 3.83}, "Bader_charges": {"M": 3.18, "X": -2.31, "Y": -0.78, "H": 0.74}, "Y's_neighbours_Å": "H 0.95", "gap_at_Γ_eV": {"r²SCAN+rVV10": 4.91, "PBE0-D3(BJ)": 6.74}}, "top": {"distances_Å": {"M–X": 1.84, "M–Y": 2.02, "Y–H": 1.24, "X–H": 1.23}, "Bader_charges": {"M": 3.19, "X": -2.19, "Y": -0.78, "H": 0.58}, "gap_at_Γ_eV": {"r²SCAN+rVV10": 4.93, "PBE0-D3(BJ)": 6.75}}, "products": {"distances_Å": {"M–X": 1.9, "M–Y": 1.69, "Y–H": 2.04, "X–H": 1.05}, "Bader_charges": {"M": 3.21, "X": -2.04, "Y": -0.86, "H": 0.48}, "Y's_neighbours_Å": "Si 1.69", "gap_at_Γ_eV": {"r²SCAN+rVV10": 4.9, "PBE0-D3(BJ)": 6.72}}, "atoms_about_M_at_the_top_Å": "Si(M) 0.00 0.00 0.00; O -0.59 0.38 -1.44; O 0.85 1.42 0.40; N -1.09 -0.17 1.39; N(X) 1.39 -1.16 0.30; H(H) 0.45 -1.94 0.13; F(Y) -0.63 -1.86 -0.47; Si -1.88 1.36 1.68; Si -0.67 -1.49 2.46; Si 2.06 -0.81 1.95; Si 2.33 -2.04 -0.96; N 0.84 -0.89 3.13; N 2.89 0.69 1.94; O -0.22 -2.99 1.89; N 1.65 -2.20 -2.56; O 2.48 -3.49 -0.27; N 3.51 -1.72 2.20; O 0.20 -4.75 -0.27", "rates": {"25 °C": {"log10_prefactor_per_s": 13.4, "log10_rate_once_there_per_s": -9.1, "log10_rate_at_1_bar_per_s": -9.3, "its_range_over_the_methods": [-11.5, -9.3], "free_energy_of_reaction_eV": 0.84}, "400 °C": {"log10_prefactor_per_s": 12.6, "log10_rate_once_there_per_s": 2.7, "log10_rate_at_1_bar_per_s": -1.0, "its_range_over_the_methods": [-2.2, -1.0], "free_energy_of_reaction_eV": 1.44}, "900 °C": {"log10_prefactor_per_s": 12.3, "log10_rate_once_there_per_s": 6.6, "log10_rate_at_1_bar_per_s": 1.8, "its_range_over_the_methods": [1.1, 1.8], "free_energy_of_reaction_eV": 2.22}}}}, {"cell": 1, "atoms_M_and_X": [105, 18], "chosen_for": "being typical", "outcome": "The path has one saddle. M and X stay bonded in the products.", "over_the_free_gas_and_the_bare_film_eV": {"before the top": {"r²SCAN+rVV10": -0.53, "r²SCAN": -0.36, "rev-vdW-DF2": -0.43, "PBE0-D3(BJ)": -0.42}, "top": {"r²SCAN+rVV10": 1.02, "r²SCAN": 1.18, "rev-vdW-DF2": 1.06, "PBE0-D3(BJ)": 1.16}, "products": {"r²SCAN+rVV10": 0.29, "r²SCAN": 0.46, "rev-vdW-DF2": 0.39, "PBE0-D3(BJ)": 0.42}}, "barrier_eV": {"r²SCAN+rVV10": 1.55, "r²SCAN": 1.55, "rev-vdW-DF2": 1.5, "PBE0-D3(BJ)": 1.58}, "r²SCAN+rVV10": {"zero-point_energies_to_add_eV": {"before the top": 0.07, "top": -0.01, "products": 0.13}, "top's_imaginary_wavenumber_with_the_rest_of_the_film_held_per_cm": 830, "bare_film": {"M's_neighbours_Å": "O 1.63, N 1.71, N 1.72, N 1.75", "X's_neighbours_Å": "Si 1.71, Si 1.74, Si 1.77", "angles_at_X_from_M_degrees": [113, 119], "distances_Å": {"M–X": 1.71}, "Bader_charges": {"M": 3.13, "X": -2.32}, "gap_at_Γ_eV": {"r²SCAN+rVV10": 4.91, "PBE0-D3(BJ)": 6.73}}, "before the top": {"distances_Å": {"M–X": 1.71, "M–Y": 3.39, "Y–H": 0.95, "X–H": 3.45}, "Bader_charges": {"M": 3.13, "X": -2.32, "Y": -0.8, "H": 0.76}, "Y's_neighbours_Å": "H 0.95", "gap_at_Γ_eV": {"r²SCAN+rVV10": 4.88, "PBE0-D3(BJ)": 6.7}}, "top": {"distances_Å": {"M–X": 1.81, "M–Y": 2.08, "Y–H": 1.24, "X–H": 1.22}, "Bader_charges": {"M": 3.14, "X": -2.19, "Y": -0.79, "H": 0.59}, "gap_at_Γ_eV": {"r²SCAN+rVV10": 4.75, "PBE0-D3(BJ)": 6.61}}, "products": {"distances_Å": {"M–X": 1.88, "M–Y": 1.69, "Y–H": 2.08, "X–H": 1.03}, "Bader_charges": {"M": 3.18, "X": -2.05, "Y": -0.87, "H": 0.49}, "Y's_neighbours_Å": "Si 1.69", "gap_at_Γ_eV": {"r²SCAN+rVV10": 4.54, "PBE0-D3(BJ)": 6.41}}, "atoms_about_M_at_the_top_Å": "Si(M) 0.00 0.00 0.00; O -0.56 1.53 0.31; N 0.60 -0.40 1.55; N 1.60 0.26 -0.65; N(X) -1.43 -0.54 -0.97; H(H) -1.05 -1.62 -0.54; F(Y) 0.07 -2.06 -0.23; Si 2.18 0.02 0.98; Si -1.02 -0.94 -2.68; Si -2.98 0.28 -0.59; N 0.70 -1.14 -2.86; O -3.00 0.77 0.96; O -3.14 1.49 -1.67; O -1.69 0.37 -3.46; O -2.80 -2.71 0.50; O -4.15 -0.84 -0.67; N -1.81 -2.43 -3.18; O -1.25 -4.09 -1.08; Si -2.45 -4.17 -0.05", "rates": {"25 °C": {"log10_prefactor_per_s": 13.4, "log10_rate_once_there_per_s": -12.7, "log10_rate_at_1_bar_per_s": -12.8, "its_range_over_the_methods": [-14.1, -12.3], "free_energy_of_reaction_eV": 0.85}, "400 °C": {"log10_prefactor_per_s": 12.6, "log10_rate_once_there_per_s": 1.0, "log10_rate_at_1_bar_per_s": -2.1, "its_range_over_the_methods": [-3.3, -2.1], "free_energy_of_reaction_eV": 1.45}, "900 °C": {"log10_prefactor_per_s": 12.4, "log10_rate_once_there_per_s": 5.7, "log10_rate_at_1_bar_per_s": 1.2, "its_range_over_the_methods": [0.5, 1.2], "free_energy_of_reaction_eV": 2.23}}}}, {"cell": 2, "atoms_M_and_X": [85, 2], "chosen_for": "low products", "outcome": "The path has one saddle. The barrier counts from another minimum of the molecule's, which lies 0.32 eV under the path's start. With the rest of the film held, the reacting atoms have no unstable vibration at the top, so their softest stands in for it, and any rate is rougher.", "over_the_free_gas_and_the_bare_film_eV": {"before the top": {"r²SCAN+rVV10": -0.16, "r²SCAN": 0.03, "rev-vdW-DF2": -0.02, "PBE0-D3(BJ)": -0.02}, "top": {"r²SCAN+rVV10": 0.18, "r²SCAN": 0.35, "rev-vdW-DF2": 0.36, "PBE0-D3(BJ)": 0.32}, "products": {"r²SCAN+rVV10": -2.89, "r²SCAN": -2.79, "rev-vdW-DF2": -2.33, "PBE0-D3(BJ)": -2.84}}, "barrier_eV": {"r²SCAN+rVV10": 0.33, "r²SCAN": 0.32, "rev-vdW-DF2": 0.38, "PBE0-D3(BJ)": 0.34}, "r²SCAN+rVV10": {"zero-point_energies_to_add_eV": {"before the top": 0.08, "top": 0.02, "products": 0.15}, "bare_film": {"M's_neighbours_Å": "O 1.61, O 1.63, O 1.64, N 1.84", "X's_neighbours_Å": "Si 1.76, Si 1.84, Si 1.87", "angles_at_X_from_M_degrees": [110, 142], "distances_Å": {"M–X": 1.84}, "Bader_charges": {"M": 3.19, "X": -2.26}, "gap_at_Γ_eV": {"r²SCAN+rVV10": 4.25, "PBE0-D3(BJ)": 6.07}}, "before the top": {"distances_Å": {"M–X": 1.87, "M–Y": 2.3, "Y–H": 0.99, "X–H": 3.42}, "Bader_charges": {"M": 3.2, "X": -2.24, "Y": -0.81, "H": 0.73}, "Y's_neighbours_Å": "H 0.99", "gap_at_Γ_eV": {"r²SCAN+rVV10": 4.38, "PBE0-D3(BJ)": 6.21}}, "top": {"distances_Å": {"M–X": 2.04, "M–Y": 2.21, "Y–H": 1.03, "X–H": 1.46}, "Bader_charges": {"M": 3.18, "X": -2.18, "Y": -0.79, "H": 0.67}, "gap_at_Γ_eV": {"r²SCAN+rVV10": 4.22, "PBE0-D3(BJ)": 6.03}}, "products": {"distances_Å": {"M–X": 3.64, "M–Y": 1.6, "Y–H": 1.77, "X–H": 1.01}, "Bader_charges": {"M": 3.27, "X": -2.0, "Y": -0.86, "H": 0.47}, "Y's_neighbours_Å": "Si 1.60", "gap_at_Γ_eV": {"r²SCAN+rVV10": 4.54, "PBE0-D3(BJ)": 6.39}}, "atoms_about_M_at_the_top_Å": "Si(M) 0.00 0.00 0.00; O 1.14 0.65 -0.92; O 0.61 -0.78 1.28; O -0.55 1.39 0.67; N(X) -1.63 -0.71 -1.00; H(H) -0.52 -1.54 -1.43; F(Y) 0.45 -1.79 -1.23; Si -1.71 1.63 1.74; Si -2.00 0.42 -2.30; O -0.68 0.60 -3.25; O 2.28 -2.58 0.73; Si -2.93 -2.06 -0.91; N -2.96 1.83 -1.87; O -3.14 -2.38 0.68; O 1.91 -3.90 -1.43; N -3.24 -0.03 -3.37; N -2.67 -3.23 -2.22; N 0.00 -3.53 -3.52", "rates": {"25 °C": {"log10_prefactor_per_s": 13.4, "log10_rate_once_there_per_s": 7.8, "log10_rate_at_1_bar_per_s": 2.3, "its_range_over_the_methods": [-0.7, 2.3], "free_energy_of_reaction_eV": -2.33}, "400 °C": {"log10_prefactor_per_s": 13.1, "log10_rate_once_there_per_s": 10.6, "log10_rate_at_1_bar_per_s": 4.0, "its_range_over_the_methods": [2.6, 4.0], "free_energy_of_reaction_eV": -1.74}, "900 °C": {"log10_prefactor_per_s": 13.0, "log10_rate_once_there_per_s": 11.5, "log10_rate_at_1_bar_per_s": 4.7, "its_range_over_the_methods": [3.9, 4.7], "free_energy_of_reaction_eV": -0.98}}}}, {"cell": 2, "atoms_M_and_X": [90, 4], "chosen_for": "being typical", "outcome": "The path has 2 saddles. With the rest of the film held, the reacting atoms have no unstable vibration at the top, so their softest stands in for it, and any rate is rougher. The products' lowest form is 1.00 eV under the path's own end. M and X stay bonded in the products.", "over_the_free_gas_and_the_bare_film_eV": {"before the top": {"r²SCAN+rVV10": -0.54, "r²SCAN": -0.37, "rev-vdW-DF2": -0.43, "PBE0-D3(BJ)": -0.43}, "top": {"r²SCAN+rVV10": 0.75, "r²SCAN": 0.91, "rev-vdW-DF2": 0.86, "PBE0-D3(BJ)": 0.89}, "products": {"r²SCAN+rVV10": -0.31, "r²SCAN": -0.15, "rev-vdW-DF2": -0.15, "PBE0-D3(BJ)": -0.18}}, "barrier_eV": {"r²SCAN+rVV10": 1.28, "r²SCAN": 1.29, "rev-vdW-DF2": 1.3, "PBE0-D3(BJ)": 1.31}, "r²SCAN+rVV10": {"zero-point_energies_to_add_eV": {"before the top": 0.07, "top": 0.08, "products": 0.13}, "each_step's_start,_saddle_and_end_over_the_path's_start,_at_the_search's_settings,_eV": [[0.0, 0.91, 0.72], [0.72, 1.25, 1.21]], "bare_film": {"M's_neighbours_Å": "O 1.62, O 1.65, N 1.71, N 1.73", "X's_neighbours_Å": "Si 1.73, Si 1.73, Si 1.81", "angles_at_X_from_M_degrees": [131, 131], "distances_Å": {"M–X": 1.73}, "Bader_charges": {"M": 3.19, "X": -2.29}, "gap_at_Γ_eV": {"r²SCAN+rVV10": 4.25, "PBE0-D3(BJ)": 6.07}}, "before the top": {"distances_Å": {"M–X": 1.72, "M–Y": 3.48, "Y–H": 0.96, "X–H": 3.63}, "Bader_charges": {"M": 3.19, "X": -2.29, "Y": -0.8, "H": 0.75}, "Y's_neighbours_Å": "H 0.96", "gap_at_Γ_eV": {"r²SCAN+rVV10": 4.36, "PBE0-D3(BJ)": 6.18}}, "top": {"distances_Å": {"M–X": 1.84, "M–Y": 2.06, "Y–H": 1.52, "X–H": 1.08}, "Bader_charges": {"M": 3.2, "X": -2.07, "Y": -0.83, "H": 0.52}, "gap_at_Γ_eV": {"r²SCAN+rVV10": 4.05, "PBE0-D3(BJ)": 5.85}}, "products": {"distances_Å": {"M–X": 1.91, "M–Y": 1.71, "Y–H": 3.33, "X–H": 1.02}, "Bader_charges": {"M": 3.23, "X": -2.0, "Y": -0.87, "H": 0.46}, "Y's_neighbours_Å": "Si 1.71", "gap_at_Γ_eV": {"r²SCAN+rVV10": 4.08, "PBE0-D3(BJ)": 5.89}}, "atoms_about_M_at_the_top_Å": "Si(M) 0.00 0.00 0.00; O -0.33 1.52 -0.50; O -1.25 -0.91 -0.55; N 0.34 0.46 1.62; N(X) 1.53 -0.38 -0.96; H(H) 1.47 -1.33 -0.44; F(Y) 0.69 -1.78 0.78; Si 1.78 -0.26 2.21; O 3.03 -0.50 1.16; Si 1.89 -1.14 -2.52; Si 3.39 -0.30 -0.42; O 0.85 -2.32 -2.89; O 1.50 -1.47 3.31; N 3.51 -1.45 -1.78; O 1.81 -0.31 -3.93; O -0.10 -4.39 1.35", "rates": {"25 °C": {"log10_prefactor_per_s": 11.8, "log10_rate_once_there_per_s": -9.9, "log10_rate_at_1_bar_per_s": -9.9, "its_range_over_the_methods": [-11.3, -9.9], "free_energy_of_reaction_eV": 0.24}, "400 °C": {"log10_prefactor_per_s": 11.7, "log10_rate_once_there_per_s": 2.1, "log10_rate_at_1_bar_per_s": -1.0, "its_range_over_the_methods": [-2.2, -1.0], "free_energy_of_reaction_eV": 0.84}, "900 °C": {"log10_prefactor_per_s": 11.6, "log10_rate_once_there_per_s": 6.1, "log10_rate_at_1_bar_per_s": 1.6, "its_range_over_the_methods": [0.9, 1.6], "free_energy_of_reaction_eV": 1.61}}}, "doubts": ["Some of these results are doubtful; see the notes after them."], "notes_on_the_results": {"doubts": ["The path's own end is only 0.05 eV under its top, so the way on to the products' lowest form may pass higher."]}}, {"cell": 3, "atoms_M_and_X": [78, 18], "chosen_for": "a low top", "outcome": "The path has 3 saddles. The barrier counts from another minimum of the molecule's, which lies 0.00 eV under the path's start. With the rest of the film held, the reacting atoms have no unstable vibration at the top, so their softest stands in for it, and any rate is rougher. M and X stay bonded in the products.", "over_the_free_gas_and_the_bare_film_eV": {"before the top": {"r²SCAN+rVV10": -0.58, "r²SCAN": -0.42, "rev-vdW-DF2": -0.48, "PBE0-D3(BJ)": -0.48}, "top": {"r²SCAN+rVV10": -0.28, "r²SCAN": -0.1, "rev-vdW-DF2": -0.22, "PBE0-D3(BJ)": -0.06}, "products": {"r²SCAN+rVV10": -2.08, "r²SCAN": -1.91, "rev-vdW-DF2": -1.76, "PBE0-D3(BJ)": -1.91}}, "barrier_eV": {"r²SCAN+rVV10": 0.3, "r²SCAN": 0.33, "rev-vdW-DF2": 0.27, "PBE0-D3(BJ)": 0.41}, "r²SCAN+rVV10": {"zero-point_energies_to_add_eV": {"before the top": 0.07, "top": -0.01, "products": 0.13}, "each_step's_start,_saddle_and_end_over_the_path's_start,_at_the_search's_settings,_eV": [[0.0, 0.24, -0.55], [-0.55, -0.17, -0.37], [-0.37, -0.27, -1.51]], "bare_film": {"M's_neighbours_Å": "N 1.62, O 1.69, N 1.80, N 1.82", "X's_neighbours_Å": "Si 1.62, Si 1.62", "angles_at_X_from_M_degrees": [142], "distances_Å": {"M–X": 1.62}, "Bader_charges": {"M": 3.09, "X": -2.23}, "gap_at_Γ_eV": {"r²SCAN+rVV10": 3.99, "PBE0-D3(BJ)": 5.8}}, "before the top": {"distances_Å": {"M–X": 1.64, "M–Y": 4.05, "Y–H": 0.97, "X–H": 1.71}, "Bader_charges": {"M": 3.09, "X": -2.21, "Y": -0.8, "H": 0.73}, "Y's_neighbours_Å": "H 0.97", "gap_at_Γ_eV": {"r²SCAN+rVV10": 4.36, "PBE0-D3(BJ)": 6.18}}, "top": {"distances_Å": {"M–X": 1.68, "M–Y": 2.97, "Y–H": 1.22, "X–H": 1.23}, "Bader_charges": {"M": 3.1, "X": -2.14, "Y": -0.8, "H": 0.6}, "gap_at_Γ_eV": {"r²SCAN+rVV10": 4.57, "PBE0-D3(BJ)": 6.43}}, "products": {"distances_Å": {"M–X": 1.73, "M–Y": 1.66, "Y–H": 2.99, "X–H": 1.02}, "Bader_charges": {"M": 3.18, "X": -1.97, "Y": -0.88, "H": 0.44}, "Y's_neighbours_Å": "Si 1.66", "gap_at_Γ_eV": {"r²SCAN+rVV10": 4.56, "PBE0-D3(BJ)": 6.44}}, "atoms_about_M_at_the_top_Å": "Si(M) 0.00 0.00 0.00; O -1.14 -1.18 -0.35; N(X) 0.36 1.63 -0.17; N -0.62 -0.06 1.67; N 1.33 -0.80 -0.91; H(H) 1.31 1.62 0.62; Si -1.52 -1.45 1.23; Si 2.08 0.10 -2.12; F(Y) 2.29 1.37 1.30; Si 0.82 2.62 -1.43; O -2.46 2.47 -0.21; N 1.65 1.65 -2.67; O 3.32 0.87 -1.13; O 0.77 1.69 3.40; N -0.45 3.64 -1.88; N 2.29 3.60 -1.24; Si 4.45 0.16 -0.08; O 3.39 0.07 3.27; O 4.74 1.15 1.13; Si 4.23 1.30 2.66; O 3.83 2.84 3.07", "rates": {"25 °C": {"log10_prefactor_per_s": 13.3, "log10_rate_once_there_per_s": 8.3, "log10_rate_at_1_bar_per_s": 8.3, "its_range_over_the_methods": [6.2, 8.7], "free_energy_of_reaction_eV": -1.52}, "400 °C": {"log10_prefactor_per_s": 12.5, "log10_rate_once_there_per_s": 10.2, "log10_rate_at_1_bar_per_s": 7.4, "its_range_over_the_methods": [5.8, 7.4], "free_energy_of_reaction_eV": -0.92}, "900 °C": {"log10_prefactor_per_s": 12.2, "log10_rate_once_there_per_s": 10.9, "log10_rate_at_1_bar_per_s": 6.5, "its_range_over_the_methods": [5.6, 6.5], "free_energy_of_reaction_eV": -0.14}}}, "doubts": ["Some of these results are doubtful; see the notes after them."], "notes_on_the_results": {"doubts": ["The path's stretches weren't all joined by saddles' own descents, so it may have a further hump."]}}, {"cell": 3, "atoms_M_and_X": [81, 18], "chosen_for": "a low top", "outcome": "The path has one saddle. The products' lowest form is 0.22 eV under the path's own end. M and X stay bonded in the products.", "over_the_free_gas_and_the_bare_film_eV": {"before the top": {"r²SCAN+rVV10": -0.58, "r²SCAN": -0.42, "rev-vdW-DF2": -0.48, "PBE0-D3(BJ)": -0.48}, "top": {"r²SCAN+rVV10": -0.33, "r²SCAN": -0.18, "rev-vdW-DF2": -0.24, "PBE0-D3(BJ)": -0.18}, "products": {"r²SCAN+rVV10": -1.65, "r²SCAN": -1.49, "rev-vdW-DF2": -1.51, "PBE0-D3(BJ)": -1.5}}, "barrier_eV": {"r²SCAN+rVV10": 0.25, "r²SCAN": 0.24, "rev-vdW-DF2": 0.24, "PBE0-D3(BJ)": 0.31}, "r²SCAN+rVV10": {"zero-point_energies_to_add_eV": {"before the top": 0.07, "top": -0.02, "products": 0.13}, "top's_imaginary_wavenumber_with_the_rest_of_the_film_held_per_cm": 532, "bare_film": {"M's_neighbours_Å": "N 1.62, N 1.70, N 1.79, N 1.82", "X's_neighbours_Å": "Si 1.62, Si 1.62", "angles_at_X_from_M_degrees": [142], "distances_Å": {"M–X": 1.62}, "Bader_charges": {"M": 3.09, "X": -2.23}, "gap_at_Γ_eV": {"r²SCAN+rVV10": 3.99, "PBE0-D3(BJ)": 5.8}}, "before the top": {"distances_Å": {"M–X": 1.64, "M–Y": 2.88, "Y–H": 0.98, "X–H": 1.7}, "Bader_charges": {"M": 3.1, "X": -2.21, "Y": -0.8, "H": 0.72}, "Y's_neighbours_Å": "H 0.98", "gap_at_Γ_eV": {"r²SCAN+rVV10": 4.36, "PBE0-D3(BJ)": 6.18}}, "top": {"distances_Å": {"M–X": 1.67, "M–Y": 2.35, "Y–H": 1.22, "X–H": 1.22}, "Bader_charges": {"M": 3.1, "X": -2.15, "Y": -0.79, "H": 0.6}, "gap_at_Γ_eV": {"r²SCAN+rVV10": 4.69, "PBE0-D3(BJ)": 6.56}}, "products": {"distances_Å": {"M–X": 1.82, "M–Y": 1.64, "Y–H": 3.35, "X–H": 1.02}, "Bader_charges": {"M": 3.15, "X": -1.95, "Y": -0.86, "H": 0.44}, "Y's_neighbours_Å": "Si 1.64", "gap_at_Γ_eV": {"r²SCAN+rVV10": 4.55, "PBE0-D3(BJ)": 6.42}}, "atoms_about_M_at_the_top_Å": "Si(M) 0.00 0.00 0.00; N(X) -0.61 -1.08 1.12; N -1.26 0.96 -0.60; N 1.51 0.94 0.11; N 0.81 -1.01 -1.27; H(H) -0.69 -0.13 1.90; F(Y) -0.43 1.05 2.06; Si 2.30 -0.29 -0.69; Si -2.78 0.28 -0.32; Si -0.80 2.27 -1.55; Si 1.23 -2.56 -0.75; Si -0.84 -2.70 1.37; O -3.27 -0.13 1.15; N 0.51 -3.47 0.48; N -1.45 -2.75 3.05; O -2.42 -0.30 3.68; Si -1.49 -1.53 4.22", "rates": {"25 °C": {"log10_prefactor_per_s": 13.6, "log10_rate_once_there_per_s": 9.5, "log10_rate_at_1_bar_per_s": 9.5, "its_range_over_the_methods": [8.4, 9.5], "free_energy_of_reaction_eV": -1.11}, "400 °C": {"log10_prefactor_per_s": 12.9, "log10_rate_once_there_per_s": 11.0, "log10_rate_at_1_bar_per_s": 8.2, "its_range_over_the_methods": [7.1, 8.2], "free_energy_of_reaction_eV": -0.52}, "900 °C": {"log10_prefactor_per_s": 12.7, "log10_rate_once_there_per_s": 11.6, "log10_rate_at_1_bar_per_s": 7.2, "its_range_over_the_methods": [6.5, 7.2], "free_energy_of_reaction_eV": 0.25}}}}], "run_times": ["r²SCAN+rVV10 relaxation of the film alone, in VASP, 3 runs (110 atoms): 214 to 222 s each on 16 vCPUs (AMD EPYC).", "a search for the reaction's paths with the learned potential PET-MAD and D3(BJ), 3 runs (112 atoms): 3,945 to 6,208 s each on 8 vCPUs (AMD EPYC).", "r²SCAN+rVV10 search for the saddle and its two sides, in VASP, with the learned potential PET-MAD choosing the steps, 6 runs (112 atoms): 1,291 to 4,998 s each on 16 vCPUs (AMD EPYC, Intel Xeon).", "r²SCAN+rVV10 relaxation of the products, in VASP, with the learned potential PET-MAD choosing the steps, 6 runs (112 atoms): 162 to 298 s each on 16 vCPUs (AMD EPYC).", "single points in r²SCAN+rVV10, then rev-vdW-DF2, then r²SCAN, then PBE0-D3(BJ), in VASP, 22 runs (2 to 112 atoms): 238 to 1,786 s each on 16 vCPUs (AMD EPYC, Intel Xeon).", "r²SCAN+rVV10 vibrations of the reacting atoms, by finite differences, in VASP, 24 runs (110 to 112 atoms): 589 to 1,750 s each on 16 vCPUs (AMD EPYC, Intel Xeon).", "r²SCAN+rVV10 single points with no spin, opposed spins and as a triplet, in VASP, 12 runs (112 atoms): 376 to 1,172 s each on 16 vCPUs (AMD EPYC, Intel Xeon).", "r²SCAN+rVV10 relaxation of the film once the gas is taken out, in VASP, with the learned potential PET-MAD choosing the steps, 6 runs (110 atoms): 183 to 396 s each on 16 vCPUs (AMD EPYC, Intel Xeon).", "r²SCAN+rVV10 relaxation and vibrations of the free gas, in VASP (2 atoms): 341 s on 16 vCPUs (Intel Xeon)."]}